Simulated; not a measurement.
{"formula": "Zr4GaSnC2", "space_group": "P-6m2", "property": "relaxed structure and formation energy", "method": {"name": "r²SCAN", "program": "dft", "known_error": "On alloys and other crystals with few anions or none in our tests, it missed measured formation enthalpies by 0.05 eV per atom and volumes by 1.5% on average. Its competing phases and elements may have used any of our builds. Put on one zero, their energies agreed within 0.13 meV per atom in nine of ten, but about one magnetic run in fifty ended in another state."}, "notes": ["A learned potential took the relaxation's first steps, and DFT finished it. No distortion of lower symmetry was looked for, except any that an order of spins or orbitals brings, so the crystal may be unstable against one.", "The values with spin–orbit coupling rest on a further run, with no atom moved. All the others leave it out.", "The hull is built from a list of measured and predicted phases of these elements, in the same method. Most of those were relaxed by a learned potential and then loosely by DFT, which in a few left the potential's cell as it was.", "In our tests the cohesive energies of 22 transition metals missed by 0.4 eV per atom on average, and a compound carries its elements' errors in proportion.", "The states at the Fermi level are averaged over about 0.1 eV.", "A label such as Zr1 counts that element's sites, in the structure's order.", "Our list of phases has no other structure of this formula, so none was compared.", "r²SCAN puts grey tin, the reference for Sn, about 0.1 eV per atom too far below white tin, the metal (against the real difference in Mehl et al., arXiv:2010.07168). So a metal's formation energy can be about 0.1 eV too high for each Sn atom, as our fit to measured intermetallics also finds, with a wide scatter. That changes its energy above the hull only where elemental Sn is a competing phase."], "values": {"formation_energy_eV_per_atom": -0.862, "energy_above_hull_meV_per_atom": 33, "cohesive_energy_eV_per_atom": 6.37, "band_gap_eV": 0.0, "states_at_fermi_level_per_eV_per_atom": 0.27, "unenhanced_sommerfeld_coefficient_mJ_per_K2_per_mol_of_atoms": 0.63, "density_g_per_cm3": 6.83, "volume_Å3_per_atom": 17.53, "magnetic_order": "none", "formation_energy_with_spin_orbit_eV_per_atom": -0.862, "band_gap_with_spin_orbit_eV": 0.0, "states_at_fermi_level_with_spin_orbit_per_eV_per_atom": 0.27, "dimensions_of_bonding": 3, "is_polar": false, "nearest_neighbours_Å": {"Zr–C": 2.31, "Zr–Ga": 2.97, "Zr–Sn": 3.11}, "neighbours": {"Zr1": "3 C at 2.31 Å, 3 Sn at 3.11 Å and 9 Zr (3 at 3.17 and 6 at 3.36 Å)", "Zr2": "3 C at 2.31 Å, 3 Ga at 2.97 Å and 9 Zr (3 at 3.17 and 6 at 3.36 Å)", "Ga": "6 Zr at 2.97 Å", "Sn": "6 Zr at 3.11 Å and 6 Sn at 3.36 Å [anticuboctahedron]", "C": "6 Zr at 2.31 Å [CZr₆ octahedron, angles 87 to 93°]"}, "shortest_distances_of_other_pairs_Å": {"Ga–Ga": 3.36}, "lowest_mixture_of_other_formulas": [{"formula": "Zr3SnC2", "space_group": "P6_3/mmc", "share_of_atoms": 0.75, "formation_energy_eV_per_atom": -0.951, "structure_is_by_analogy": true}, {"formula": "ZrGa", "space_group": "I4_1/amd", "share_of_atoms": 0.25, "formation_energy_eV_per_atom": -0.724, "structure_is_from": "the Materials Project"}], "energy_above_that_mixture_meV_per_atom": 33}, "structure": {"cell": {"a": 3.356, "c": 14.378}, "sites": [["Zr", "2g", 0, 0, 0.3308], ["Zr", "2h", "1/3", "2/3", 0.1566], ["Ga", "1a", 0, 0, 0], ["Sn", "1d", "1/3", "2/3", 0.5], ["C", "2i", "2/3", "1/3", 0.2437]], "relaxed_in": "r²SCAN", "before_relaxation": {"source": "a calculated one from the Open Quantum Materials Database", "space_group": "P-6m2", "cell": {"a": 3.364, "c": 14.45}, "sites": [["Zr", "2g", 0, 0, 0.3311], ["Zr", "2h", "1/3", "2/3", 0.1572], ["Ga", "1a", 0, 0, 0], ["Sn", "1d", "1/3", "2/3", 0.5], ["C", "2i", "2/3", "1/3", 0.2441]]}}, "notes_on_the_results": {"notes": ["Through its 3 C, each Zr shares edges with 3 Zr, and corners with 9 Zr (Zr–C–Zr 93 to 180°). That count leaves out Ga and Sn.", "The formation energy is relative to ω-Zr (lower in r²SCAN than its usual form), α-Ga, grey Sn and graphite.", "No lower state came from starting with parallel spins."]}, "run_times": {"relaxation_and_ground_state": ["The learned potential PET-MAD, first guess at the structure, which DFT may not use (8 atoms): 13 s on 4 vCPUs (AMD EPYC).", "r²SCAN single point, 5 runs (8 atoms): from 9 s (363 k-points, light settings) to 21 s (900 k-points) on 4 vCPUs (AMD EPYC), summing to 75 s.", "r²SCAN relaxation (8 atoms, 363 k-points, 5 steps): 18 s on 4 vCPUs (AMD EPYC).", "r²SCAN relaxation (8 atoms, 900 k-points, 4 steps): 14 s on 16 vCPUs (AMD EPYC).", "r²SCAN single point with band energies (8 atoms, 432 k-points, bands at 150 k-points): 28 s on 4 vCPUs (AMD EPYC).", "r²SCAN single point with density of states (8 atoms, 162 k-points, 1,296-point k-mesh for the density of states): 19 s on 4 vCPUs (AMD EPYC).", "r²SCAN+SOC single point with density of states (8 atoms, 162 k-points, 1,296-point k-mesh for the density of states): 21 s on 16 vCPUs (AMD EPYC).", "Together these used 20 vCPU-minutes."]}}